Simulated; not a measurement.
{"formula": "SrAg2Br4", "space_group": "C2/m", "property": "effective masses", "method": {"name": "r²SCAN+rVV10 without spin–orbit coupling or phonons, as the bare bands' conductivity masses, averaged over each edge's carriers at 300 K", "program": "The DFT code and BoltzTraP2 26.3.1", "known_error": "We have no test on bands as narrow as its holes', whose masses depend strongly on the functional, and whose real carriers often hop as small polarons, while in our tests the electrons' masses of 12 semiconductors were 8% off HSE06's."}, "notes": ["A carrier's mass is the harmonic mean over directions.", "The distance to the next band is the least at one k-point, among the states within 0.1 eV of the edge.", "Coordinates of k are in the reciprocal axes of the conventional cell.", "The remaining notes are on the crystal's structure and ground state.", "r²SCAN+rVV10 puts Cu's and Ag's filled d levels too high, so such a compound's gap is typically 1 to 2 eV too narrow, and can close."], "caution": "The crystal's structure or ground state is in some doubt; see the notes after the results.", "structure": {"cell": {"a": 12.28, "b": 4.588, "c": 7.849, "beta": 102.06}, "sites": [["Ag", "4i", 0.3781, 0, 0.4485], ["Sr", "2a", 0, 0, 0], ["Br", "4i", 0.1268, 0, 0.3795], ["Br", "4i", 0.3685, 0, 0.1096]], "relaxed_in": "r²SCAN+rVV10", "starting_structure": "a calculated one from the Alexandria database"}, "values": {"electron_mass_mₑ": 0.36, "electron_masses_by_direction_mₑ": {"along b": 0.27, "along c": 0.35, "normal to the bc plane": 0.55}, "electron_density_of_states_mass_mₑ": 0.36, "effective_density_of_conduction_states_at_300_K_per_cm3": 5.5e+18, "conduction_bottom_at": "Γ", "distance_to_the_next_conduction_band_eV": 2.03, "hole_mass_mₑ": 3.1, "hole_masses_by_direction_mₑ": {"at 6° from a": 1.6, "along b": 4.9, "at 6° from the normal to the ab plane": 6.9}, "hole_density_of_states_mass_mₑ": 8.5, "effective_density_of_valence_states_at_300_K_per_cm3": 6.2e+20, "valence_top_at": "near k = (1, 0.36, 0)", "distance_to_the_next_valence_band_eV": 0.02}, "ground_state": {"method": "r²SCAN+rVV10", "program": "dft", "energy_above_hull_meV_per_atom": 64, "magnetic_order": "none"}, "notes_on_the_results": {"notes": ["The valence band comes within 0.02 eV of its top at Γ too.", "The remaining notes are on the crystal's structure and ground state.", "The crystal's relaxation moved far from the starting structure.", "Another structure of this formula, one from Alexandria in space group C2/m too but with its atoms arranged differently, lies 5 meV per atom below the crystal."]}, "run_times": {"this_property": ["r²SCAN+rVV10 single point with band energies, 2 runs (7 atoms, 50 k-points): 8 s (bands at 1 k-point) and 9 s (bands at 85 k-points) on 4 vCPUs.", "r²SCAN+rVV10 single point with band energies, 4 runs (7 atoms, 50 k-points): from 8 s (bands at 265 k-points) to 10 s (bands at 320 k-points) on 16 vCPUs (Intel Xeon), summing to 38 s.", "BoltzTraP2, band interpolation and Boltzmann transport (7 atoms, 6 bands, 614 irreducible k-points): 9 s on 4 vCPUs (AMD EPYC).", "Together these used 12 vCPU-minutes."]}}